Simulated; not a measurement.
{"material": "amorphous Ga₀.₇Y₀.₃O₁.₅ on 4H-SiC", "family": "amorphous insulators on GaN and silicon carbide", "design": {"channel": "4H-SiC", "host": "Ga", "guest": "Y", "share": 0.3, "nitrogen": 0}, "what": "one cell of amorphous Ga₀.₇Y₀.₃O₁.₅", "formula": "Ga32Y14O69", "method": "Quenched from the melt with the learned potential PET-MAD, which also gave the vibrations, and relaxed with its cell in r²SCAN (our DFT code). The gap with vibrations is from one snapshot, so its difference from the gap at rest is noisy. A gap is at Γ. It passes over one filled level for every 20 anions, and up to as many empty ones that are spread over fewer than ten atoms. The optical permittivity is from r²SCAN in VASP.", "check_against_measurements": {"summary": "Barriers for holes were compared with 18 photoemission values from three groups, mostly of simple oxides on GaN. A change of insulator within one group's values was 0.63 eV off, against 1.03 eV for predicting no change, but among the metal oxides alone it was hardly better than predicting no change. Barriers for electrons failed the same check (1.6 eV off, no better than no change), and oxynitrides, the interface's own dipole and the other properties are unchecked.", "properties": {"barrier for holes": {"bar": "missed, with an error in a change of 0.63 eV, where 0.5 was allowed and predicting no change gives 1.03", "least_change_taken_as_resolved": "0.65 eV"}}, "failed": {"barrier for electrons": "an error in a change of 1.63 eV, against a bar of 0.50 and 1.60 for predicting no change"}}, "known_limit": "Against 12 measured cases on GaN and SiC, ten of this method's conduction edges were within about 0.8 eV, as often high as low. MgO's was about 3 eV too low, and that of an oxide of Al and Ti 1.5 eV too high. So a change in the barrier for electrons between insulators was no better than predicting none.", "caveats": ["By our own rule, a cell is partly crystallised if its cations' strongest Bragg peak is over half a perfect crystal's. Glassy ones have 0.15 to 0.4 of it, and some lie between.", "The hybrid's gaps of these glasses can miss those of real films by about 2 eV either way. Silica's is 9.9 eV against a measured 8.9 (Afanas'ev and Stesmans, 2000), and MgO's barriers on GaN are 2.3 eV for holes and 0.1 for electrons, against a measured 1.2 and 2.8 (Supardan and colleagues, 2019)."], "quench_ps": 13.8, "partly_crystallised": false, "density_g_cm3": 5.081, "optical_permittivity_zz": 3.514, "gap_ev": {"r2scan": 3.242, "hse06": 4.324, "dielectric_dependent_pbe0": 5.394, "dielectric_dependent_pbe0_with_vibrations": 5.127}, "cations": {"Ga": {"anions_around": 4.375, "median_bond_angstrom": 1.875}, "Y": {"anions_around": 6.786, "median_bond_angstrom": 2.318}}, "largest_force_left_ev_angstrom": 0.052, "structure_from_learned_potential": {"lattice_angstrom": [[11.478, 0.0, 0.0], [0.0, 11.478, 0.0], [0.0, 0.0, 11.478]], "sites_fractional": [["O", 0.0851, 0.682, 0.3864], ["Y", 0.6875, 0.9875, 0.9439], ["Y", 0.3965, 0.5706, 0.5117], ["O", 0.7097, 0.5544, 0.8024], ["O", 0.3464, 0.72, 0.395], ["O", 0.8075, 0.9752, 0.7934], ["O", 0.5482, 0.9658, 0.8135], ["Ga", 0.7955, 0.4829, 0.915], ["O", 0.9857, 0.7829, 0.0828], ["O", 0.013, 0.2397, 0.9685], ["O", 0.7209, 0.9156, 0.5699], ["O", 0.5013, 0.2049, 0.2672], ["O", 0.0375, 0.1589, 0.2263], ["O", 0.3139, 0.6577, 0.687], ["O", 0.7021, 0.7955, 0.3405], ["Ga", 0.4138, 0.6587, 0.26], ["Y", 0.3383, 0.3194, 0.8195], ["O", 0.1702, 0.8687, 0.5177], ["O", 0.5278, 0.7271, 0.7558], ["Y", 0.1129, 0.2619, 0.6045], ["Ga", 0.6816, 0.7142, 0.8074], ["Ga", 0.591, 0.4364, 0.6165], ["Ga", 0.5292, 0.4472, 0.0263], ["Y", 0.6154, 0.0485, 0.6528], ["Ga", 0.8492, 0.8783, 0.6677], ["O", 0.4633, 0.451, 0.7124], ["Ga", 0.2572, 0.4739, 0.1713], ["Ga", 0.5881, 0.8815, 0.2602], ["Ga", 0.8922, 0.3593, 0.3329], ["O", 0.3035, 0.9267, 0.805], ["O", 0.1085, 0.5638, 0.1332], ["O", 0.1198, 0.9882, 0.9659], ["O", 0.4383, 0.4027, 0.1511], ["O", 0.0184, 0.9455, 0.6922], ["O", 0.5038, 0.3146, 0.9389], ["Ga", 0.2056, 0.7926, 0.3832], ["O", 0.8822, 0.9264, 0.259], ["O", 0.4029, 0.7677, 0.9596], ["O", 0.9568, 0.2959, 0.4777], ["Y", 0.1526, 0.541, 0.7429], ["O", 0.8804, 0.0166, 0.0317], ["Ga", 0.292, 0.6529, 0.9751], ["O", 0.7444, 0.4024, 0.6397], ["O", 0.2727, 0.1073, 0.2476], ["Ga", 0.7927, 0.5082, 0.1559], ["O", 0.1246, 0.0995, 0.4909], ["O", 0.3111, 0.5176, 0.8798], ["O", 0.6716, 0.1525, 0.0484], ["Ga", 0.6605, 0.2618, 0.9375], ["Ga", 0.0362, 0.9681, 0.5265], ["Ga", 0.7825, 0.2593, 0.7142], ["Ga", 0.1761, 0.4301, 0.4147], ["O", 0.816, 0.7279, 0.7217], ["O", 0.7888, 0.229, 0.3288], ["O", 0.3747, 0.0049, 0.0651], ["Ga", 0.3306, 0.9594, 0.211], ["O", 0.2877, 0.5012, 0.3289], ["Ga", 0.1549, 0.1544, 0.3425], ["Ga", 0.4444, 0.8506, 0.8287], ["O", 0.8633, 0.584, 0.5252], ["O", 0.6739, 0.6308, 0.1432], ["Y", 0.7812, 0.0899, 0.1935], ["Y", 0.0386, 0.9551, 0.1409], ["O", 0.144, 0.6763, 0.9067], ["O", 0.4786, 0.1183, 0.5173], ["Ga", 0.9868, 0.6864, 0.5172], ["Ga", 0.83, 0.551, 0.6807], ["O", 0.2382, 0.2773, 0.4218], ["O", 0.7359, 0.1771, 0.5831], ["O", 0.7432, 0.4494, 0.3108], ["O", 0.5217, 0.5813, 0.9459], ["O", 0.5898, 0.5822, 0.5524], ["Y", 0.1781, 0.822, 0.7021], ["O", 0.4911, 0.7737, 0.1786], ["Ga", 0.5595, 0.7082, 0.0435], ["O", 0.9035, 0.0361, 0.4618], ["Y", 0.56, 0.3792, 0.3049], ["O", 0.2025, 0.3304, 0.1319], ["O", 0.6697, 0.0205, 0.3483], ["Y", 0.8055, 0.7816, 0.1461], ["O", 0.8824, 0.571, 0.0153], ["O", 0.1987, 0.873, 0.2442], ["O", 0.9473, 0.2176, 0.7285], ["Y", 0.7069, 0.6182, 0.4013], ["O", 0.6712, 0.9276, 0.1313], ["Ga", 0.38, 0.2469, 0.5189], ["O", 0.4859, 0.3703, 0.4912], ["O", 0.913, 0.3746, 0.1683], ["Ga", 0.0429, 0.2863, 0.119], ["O", 0.4519, 0.9507, 0.3168], ["Ga", 0.026, 0.5911, 0.2672], ["O", 0.922, 0.832, 0.5105], ["O", 0.6609, 0.1801, 0.7953], ["O", 0.8731, 0.6265, 0.2546], ["O", 0.3314, 0.6098, 0.1254], ["O", 0.5174, 0.5662, 0.3388], ["Ga", 0.8449, 0.1803, 0.4714], ["Ga", 0.0285, 0.6476, 0.0167], ["Ga", 0.5245, 0.087, 0.3685], ["Ga", 0.7958, 0.9171, 0.4158], ["O", 0.1936, 0.4583, 0.5689], ["Ga", 0.2738, 0.0199, 0.9372], ["O", 0.0373, 0.4497, 0.3423], ["O", 0.6773, 0.7834, 0.9532], ["Y", 0.9701, 0.0596, 0.8682], ["O", 0.3038, 0.2355, 0.6547], ["O", 0.9467, 0.4882, 0.7858], ["O", 0.1418, 0.3514, 0.7833], ["Y", 0.3712, 0.2104, 0.1128], ["Ga", 0.9884, 0.3333, 0.8409], ["O", 0.8057, 0.3278, 0.8736], ["O", 0.6917, 0.4198, 0.0431], ["Ga", 0.438, 0.5917, 0.7908], ["O", 0.063, 0.6795, 0.6547], ["O", 0.2995, 0.1772, 0.9321]]}, "structure_after_r2scan": {"lattice_angstrom": [[10.837, -0.098, -0.202], [-0.098, 12.1, -0.067], [-0.202, -0.067, 11.419]], "sites_fractional": [["O", 0.0942, 0.6861, 0.403], ["Y", 0.6811, 0.9881, 0.9534], ["Y", 0.3938, 0.5711, 0.4897], ["O", 0.748, 0.5836, 0.7855], ["O", 0.358, 0.7205, 0.3839], ["O", 0.7872, 0.0223, 0.7915], ["O", 0.5317, 0.9568, 0.8165], ["Ga", 0.7415, 0.4983, 0.9208], ["O", 0.9864, 0.7808, 0.0527], ["O", 0.9955, 0.2535, 0.9684], ["O", 0.7047, 0.9268, 0.5803], ["O", 0.4844, 0.1989, 0.2616], ["O", 0.0038, 0.1764, 0.2314], ["O", 0.3481, 0.6127, 0.6701], ["O", 0.7046, 0.8024, 0.3456], ["Ga", 0.4283, 0.6642, 0.2508], ["Y", 0.3544, 0.3075, 0.8106], ["O", 0.1744, 0.8834, 0.5005], ["O", 0.5515, 0.7218, 0.7553], ["Y", 0.1065, 0.26, 0.6107], ["Ga", 0.7175, 0.7317, 0.8101], ["Ga", 0.5906, 0.4291, 0.599], ["Ga", 0.5073, 0.4473, 0.034], ["Y", 0.5968, 0.0569, 0.665], ["Ga", 0.8451, 0.9194, 0.6781], ["O", 0.502, 0.4286, 0.7311], ["Ga", 0.2615, 0.4665, 0.1759], ["Ga", 0.5884, 0.8867, 0.2577], ["Ga", 0.8823, 0.3579, 0.3384], ["O", 0.2863, 0.8848, 0.8117], ["O", 0.1119, 0.5638, 0.1468], ["O", 0.1156, 0.9756, 0.9384], ["O", 0.42, 0.3929, 0.1581], ["O", 0.0144, 0.9747, 0.6956], ["O", 0.4885, 0.3075, 0.9643], ["Ga", 0.2136, 0.7997, 0.3795], ["O", 0.9097, 0.9271, 0.2477], ["O", 0.4212, 0.7385, 0.9479], ["O", 0.953, 0.2862, 0.4742], ["Y", 0.1733, 0.5372, 0.7313], ["O", 0.8879, 0.0231, 0.028], ["Ga", 0.3002, 0.6346, 0.9712], ["O", 0.7534, 0.3972, 0.6274], ["O", 0.2244, 0.0817, 0.2168], ["Ga", 0.7939, 0.5121, 0.1616], ["O", 0.1256, 0.1085, 0.4897], ["O", 0.3373, 0.5107, 0.8812], ["O", 0.6813, 0.151, 0.0469], ["Ga", 0.6529, 0.2623, 0.9469], ["Ga", 0.0472, 0.975, 0.5273], ["Ga", 0.7633, 0.2665, 0.7182], ["Ga", 0.1711, 0.4094, 0.4137], ["O", 0.8639, 0.7975, 0.7732], ["O", 0.7588, 0.2373, 0.3306], ["O", 0.3777, 0.0025, 0.0572], ["Ga", 0.3259, 0.9549, 0.198], ["O", 0.272, 0.5006, 0.3342], ["Ga", 0.1379, 0.1494, 0.3364], ["Ga", 0.4436, 0.8275, 0.8143], ["O", 0.8677, 0.6087, 0.5388], ["O", 0.6757, 0.6367, 0.1483], ["Y", 0.8019, 0.0872, 0.2], ["Y", 0.0526, 0.9466, 0.1254], ["O", 0.1414, 0.6571, 0.9132], ["O", 0.4739, 0.1175, 0.5071], ["Ga", 0.9991, 0.7119, 0.535], ["Ga", 0.8449, 0.526, 0.6691], ["O", 0.2409, 0.27, 0.3957], ["O", 0.7234, 0.1778, 0.5871], ["O", 0.7493, 0.4593, 0.3243], ["O", 0.5715, 0.5593, 0.9371], ["O", 0.593, 0.5712, 0.5471], ["Y", 0.0849, 0.8216, 0.8069], ["O", 0.4945, 0.7788, 0.1699], ["Ga", 0.5695, 0.7036, 0.0377], ["O", 0.8964, 0.0405, 0.4595], ["Y", 0.5709, 0.3665, 0.2954], ["O", 0.1912, 0.33, 0.1314], ["O", 0.6753, 0.0208, 0.3463], ["Y", 0.8136, 0.7857, 0.1528], ["O", 0.8728, 0.5565, 0.0138], ["O", 0.2062, 0.8503, 0.2251], ["O", 0.9364, 0.2339, 0.7356], ["Y", 0.7093, 0.6234, 0.3982], ["O", 0.6802, 0.9322, 0.1352], ["Ga", 0.3787, 0.2419, 0.5042], ["O", 0.4862, 0.3637, 0.4787], ["O", 0.9036, 0.3814, 0.1755], ["Ga", 0.0244, 0.2926, 0.1225], ["O", 0.4479, 0.9557, 0.3113], ["Ga", 0.0379, 0.5883, 0.2892], ["O", 0.9192, 0.8449, 0.5224], ["O", 0.6251, 0.2007, 0.7928], ["O", 0.8822, 0.6327, 0.2526], ["O", 0.3526, 0.5913, 0.1182], ["O", 0.5215, 0.5598, 0.3256], ["Ga", 0.8288, 0.1777, 0.4696], ["Ga", 0.022, 0.6354, 0.0286], ["Ga", 0.5257, 0.0887, 0.3609], ["Ga", 0.7857, 0.9193, 0.434], ["O", 0.1889, 0.4343, 0.5695], ["Ga", 0.2846, 0.0077, 0.9162], ["O", 0.0221, 0.4561, 0.3627], ["O", 0.6921, 0.7858, 0.9613], ["Y", 0.9655, 0.0873, 0.8701], ["O", 0.309, 0.2321, 0.6441], ["O", 0.9729, 0.4801, 0.7648], ["O", 0.1574, 0.349, 0.7913], ["Y", 0.3535, 0.2059, 0.1033], ["Ga", 0.9942, 0.3469, 0.8423], ["O", 0.7739, 0.3547, 0.8734], ["O", 0.6725, 0.416, 0.0787], ["Ga", 0.4728, 0.5749, 0.7794], ["O", 0.0862, 0.6934, 0.6718], ["O", 0.2982, 0.1587, 0.9112]]}, "run_times": ["r²SCAN and HSE06 on the channel's crystal in our DFT code (8 atoms): 8 s on 16 vCPUs (Intel Xeon).", "melt, quench and vibrations of the glass with PET-MAD, 6 runs (115 atoms): 2,493 to 2,581 s each on 4 vCPUs (AMD EPYC).", "r²SCAN relaxation of the glass in our DFT code, 6 runs (115 atoms): 159 to 598 s each on 16 vCPUs (AMD EPYC, Intel Xeon).", "levels of the glass in our DFT code, once with HSE06 and twice with dielectric-dependent PBE0, 6 runs (115 atoms): 374 to 650 s each on 16 vCPUs (AMD EPYC).", "melt and quench of the insulator on the channel with PET-MAD, 10 runs (290 atoms): 979 to 1,820 s each on 16 vCPUs (AMD EPYC, Intel Xeon).", "r²SCAN relaxation of the stack in our DFT code, 10 runs (386 atoms): 219 to 975 s each on 16 vCPUs (Intel Xeon)."]}